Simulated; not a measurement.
{"formula": "YMgInSe3", "space_group": "Cmcm", "property": "phonon spectrum", "method": {"name": "harmonic phonons by finite displacements in r²SCAN+rVV10", "program": "Our DFT code for the forces and phonopy 4.13 for the interpolation, with our own scripts for the force constants and sums", "known_error": "In our tests of r²SCAN, 11 of 136 crystals with a measured structure had an imaginary mode, and in 7 crystals whose lowest mode was at 20i to 73i cm⁻¹, VASP's lay within 9 cm⁻¹ of it."}, "notes": ["The force constants are from frozen waves at 6 distinct wavevectors, on a superlattice that is at least 8 Å across.", "The LO–TO splitting is from Born charges and ε∞ found by perturbation theory in our DFT code with r²SCAN.", "The optical frequencies at Γ are without the shift of the longitudinal modes.", "The zone's boundary is listed only where a wave doubles the cell.", "The dispersion's lines are in the reciprocal axes of the conventional cell, and run from Γ up to the wave that doubles the primitive cell. A point with * is interpolated, which is least sure for the lowest branches, and can make a real mode imaginary. At ζ = 0 the longitudinal modes have their shift for that direction. On a superlattice under 10 Å across, a low mode with * can be off by half or more, as one was in our test of HfVGe.", "A negative frequency is an imaginary one.", "Wavevectors q are in the reciprocal axes of the conventional cell. After ≡ comes the shortest equivalent one.", "The remaining notes are on the crystal's structure and ground state.", "The gap in r²SCAN+rVV10 is typically 20 to 30% too narrow, by our tests."], "caution": "Some of these results are doubtful; see the notes after them.", "values": {"has_imaginary_modes": true, "most_imaginary_frequency_cm-1": -31, "most_imaginary_at": "Γ", "highest_frequency_cm-1": 358, "optical_frequencies_at_gamma_cm-1": [-31, 23, 27, 29, 36, 42, 57, 63, 88, 92, 92, 93, 109, 121, 123, 128, 137, 141, 145, 146, 148, 150, 162, 164, 172, 173, 197, 255, 256, 268, 287, 346, 353], "highest_longitudinal_frequency_at_gamma_cm-1": 358, "frequencies_at_zone_boundary_cm-1": {"q = (1/2, 1/2, 0)": [-30, -29, 42, 48, 51, 54, 64, 66, 73, 74, 78, 96, 98, 106, 109, 115, 119, 122, 126, 131, 139, 149, 151, 154, 163, 163, 169, 169, 174, 186, 260, 261, 272, 287, 341, 354], "q = (1/2, 1/2, 1/2)": [-29, -29, 47, 47, 51, 51, 66, 66, 74, 74, 86, 86, 105, 105, 112, 112, 122, 122, 126, 126, 142, 142, 150, 150, 166, 166, 171, 171, 180, 180, 260, 260, 280, 280, 348, 348], "q = (1, 0, 0) ≡ (0, 1, 0)": [-25, -21, 22, 24, 26, 38, 49, 53, 53, 58, 62, 66, 87, 87, 93, 105, 118, 120, 130, 135, 147, 148, 149, 150, 157, 162, 164, 171, 176, 198, 255, 256, 273, 306, 348, 350], "q = (1, 0, 1/2) ≡ (0, 1, 1/2)": [-19, -19, 26, 26, 42, 42, 52, 52, 57, 57, 68, 68, 75, 75, 100, 100, 119, 119, 129, 129, 144, 144, 148, 148, 159, 159, 178, 178, 189, 189, 256, 256, 288, 288, 350, 350], "q = (0, 0, 1/2)": [8, 8, 22, 22, 30, 30, 43, 43, 54, 54, 70, 70, 91, 91, 102, 102, 122, 122, 124, 124, 145, 145, 147, 147, 157, 157, 174, 174, 205, 205, 255, 255, 277, 277, 355, 355]}, "dispersion_cm-1": {"(ζ, 0, 0)": {"ζ = 0": [-31, 0, 0, 0, 23, 29, 36, 42, 47, 57, 63, 88, 92, 92, 93, 109, 121, 123, 128, 137, 141, 145, 147, 150, 162, 164, 172, 173, 195, 197, 255, 268, 279, 287, 346, 353], "ζ = 1/2*": [-30, -29, 44, 48, 50, 56, 60, 66, 74, 75, 78, 96, 98, 106, 110, 112, 121, 122, 126, 131, 139, 149, 151, 154, 163, 163, 169, 169, 174, 186, 260, 261, 272, 287, 341, 354], "ζ = 1": [-25, -21, 22, 24, 26, 38, 49, 53, 53, 58, 62, 66, 87, 87, 93, 105, 118, 120, 130, 135, 147, 148, 149, 150, 157, 162, 164, 171, 176, 198, 255, 256, 273, 306, 348, 350]}, "(0, ζ, 0)": {"ζ = 0": [-31, 0, 0, 0, 23, 27, 29, 36, 42, 63, 79, 88, 92, 93, 99, 109, 121, 123, 128, 137, 141, 146, 147, 148, 153, 162, 164, 172, 173, 207, 255, 256, 268, 305, 346, 353], "ζ = 1/2*": [-28, -7, 18, 21, 27, 31, 31, 42, 48, 65, 71, 76, 89, 93, 93, 107, 120, 121, 129, 135, 146, 147, 148, 149, 155, 162, 164, 172, 175, 203, 255, 256, 271, 305, 347, 351], "ζ = 1": [-25, -21, 22, 24, 26, 38, 49, 53, 53, 58, 62, 66, 87, 87, 93, 105, 118, 120, 130, 135, 147, 148, 149, 150, 157, 162, 164, 171, 176, 198, 255, 256, 273, 306, 348, 350]}, "(0, 0, ζ)": {"ζ = 0": [0, 0, 0, 22, 23, 27, 29, 36, 49, 57, 63, 88, 92, 92, 93, 109, 121, 123, 130, 137, 141, 145, 146, 147, 150, 162, 171, 173, 197, 212, 255, 256, 268, 287, 353, 358], "ζ = 5/24*": [-3, 15, 16, 23, 29, 29, 29, 38, 52, 57, 59, 88, 88, 93, 95, 107, 121, 123, 128, 130, 142, 146, 147, 147, 152, 161, 172, 174, 198, 211, 255, 256, 270, 285, 353, 357], "ζ = 1/4*": [-3, 15, 17, 23, 30, 30, 30, 41, 53, 57, 57, 87, 88, 93, 96, 107, 122, 123, 127, 128, 143, 146, 147, 147, 153, 161, 172, 174, 199, 210, 255, 256, 271, 284, 354, 357], "ζ = 1/2": [8, 8, 22, 22, 30, 30, 43, 43, 54, 54, 70, 70, 91, 91, 102, 102, 122, 122, 124, 124, 145, 145, 147, 147, 157, 157, 174, 174, 205, 205, 255, 255, 277, 277, 355, 355]}}, "density_of_states": {"bin_width_cm-1": 20, "percent_of_modes": [1, 5, 10, 11, 5, 9, 12, 10, 11, 4, 0, 0, 1, 8, 2, 0, 0, 6], "percent_imaginary": 5.1}, "mean_frequency_cm-1": null, "zero_point_energy_meV_per_atom": null, "vibrational_entropy_J_per_K_mol_atoms": null, "isochoric_heat_capacity_J_per_K_mol_atoms": null}, "structure": {"cell": {"a": 4.174, "b": 14.069, "c": 11.097}, "sites": [["Y", "4a", 0, 0, 0], ["Mg", "4c", 0, 0.4522, 0.25], ["In", "4c", 0, 0.7398, 0.25], ["Se", "4c", 0, 0.063, 0.25], ["Se", "8f", 0, 0.3659, 0.0519]], "relaxed_in": "r²SCAN+rVV10", "starting_structure": "a calculated one from the Open Quantum Materials Database"}, "ground_state": {"method": "r²SCAN+rVV10", "program": "our DFT code", "energy_above_hull_meV_per_atom": 111, "magnetic_order": "none"}, "notes_on_the_results": {"notes": ["There are imaginary modes at 5 of the 6 wavevectors that were calculated. The lowest calculated mode is 31i cm⁻¹ at Γ. It has 74% of its kinetic energy on In and 20% on Se, and moves the atoms mostly along c. In moves furthest. So the crystal would distort at 0 K, unless zero-point motion prevents it. Heat can make such a structure stable, which harmonic phonons can't show.", "The sums over the modes don't count as values, since they need every mode to be real. With every imaginary mode, which is 5.1% of all, taken as a real one of the same size, the sums over the zone give a mean frequency of 137 cm⁻¹, a zero-point energy of 25.4 meV per atom, and at 298 K an entropy of 41.7 and a heat capacity of 23.8 J/(K·mol of atoms). The lowest gap in the spectrum runs from 212 to 255 cm⁻¹."]}, "run_times": {"this_property": ["Our DFT code, r²SCAN+rVV10 single point (12 atoms, 96 k-points): 40 s on 4 vCPUs (Intel Xeon).", "Our DFT code, r²SCAN+rVV10 single point, 54 runs: from 12 s (12 atoms, 96 k-points) to 85 s (24 atoms, 48 k-points) on 16 vCPUs, summing to 35 min.", "Our DFT code, r²SCAN DFPT permittivity and Born charges with their ground state (12 atoms, 81 k-points, further k-points of its own for the field's response): 90 s on 16 vCPUs (Intel Xeon).", "phonopy, phonon spectrum and thermal properties from given force constants (12 atoms): 3 s on 4 vCPUs (AMD EPYC).", "phonopy, phonon density of states from given force constants (12 atoms): 2 s on 4 vCPUs (AMD EPYC).", "phonopy, phonon dispersion from given force constants (12 atoms): 2 s on 4 vCPUs (AMD EPYC).", "Together these used 9.9 vCPU-hours."]}}